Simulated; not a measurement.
{"material": "Cu(001) on TaB(111) (CrB structure)", "family": "metal films on borides", "design": {"metal": "Cu(001)", "substrate": "TaB(111)"}, "interface": "Cu(001) on TaB(111) (CrB structure)", "metal_structure": "fcc", "model": "A clean film on a clean face, at 0 K. It is strained to a common cell with at least six of its atoms to a layer, and never to a smaller one or a multiple of that, even where the two lattices match, so it usually meets the face at many different sites. The work of adhesion is the work to part them, or twice the metal's surface energy if that is less. The contact angle follows from it by the Young–Dupré equation.", "method": "r²SCAN+rVV10 with PAW at 450 eV, in the DFT code. The learned potential PET-MAD searched for the face's reconstruction and the film's placing, and DFT relaxed the lowest that it found, with the ceramic's lower half held and the film's outer layers rigid. There is no dipole correction. Each material's crystal and surface energy, and an insulator's band edges, were calculated once beforehand, and aren't among this design's timed runs.", "check_against_measurements": {"summary": "The work of adhesion was compared with published wetting, mostly read at second hand (Samsonov 1973, Passerone 2006 and 2007, and others). Nearly all is of liquid drops, whose works were divided by 0.78, the median ratio of the liquids' measured tensions to the calculated surface energies. On 18 pairs, changes were 1.21 J/m² off, against 1.36 for predicting none. All 18 were calculated to wet fully, though 13 were measured at over 90°, perhaps on oxidised faces. Each value is then twice the metal's surface energy, whatever the substrate. With one disputed pair, Cu on TiB₂, the method is no better than predicting no change. The height is unchecked. Those pairs are all on TiB₂, ZrB₂ and HfB₂, so the other borides are unchecked, as are films of Sb, Bi and compounds.", "properties": {"work of adhesion": {"bar": "missed, with an error in a change of 1.21 J/m² where at most 0.45 was allowed, and 55% of signs right where 80% were needed", "least_change_taken_as_resolved": "1.3 J/m²"}}}, "work_of_adhesion_J_per_m2": 3.54, "work_to_part_J_per_m2": 3.54, "work_to_part_before_sides_relax_J_per_m2": 4.04, "work_to_part_by_PET_MAD_J_per_m2": 3.11, "given_back_as_sides_relax_J_per_m2": {"film": 0.38, "ceramic": 0.13}, "contact_angle_degrees": 41, "metal_surface_energy_J_per_m2": 2.02, "ceramic_surface_energy_mean_of_both_faces_J_per_m2": 3.65, "first_layer_above_highest_ceramic_atom_angstrom": 1.79, "first_layer_to_nearest_ceramic_atom": {"Cu–B": {"least_angstrom": 2.05, "mean_angstrom": 2.51, "film_atoms": 13, "film_atoms_near_the_least": 7, "near_means_within_angstrom": 0.35}, "Cu–Ta": {"least_angstrom": 2.44, "mean_angstrom": 2.67, "film_atoms": 13, "film_atoms_near_the_least": 11, "near_means_within_angstrom": 0.35}}, "in_the_top_angstrom_of_a_cell_of_the_bare_face": "2 B and 2 Ta", "area_angstrom2": 81.4, "film_principal_strains": [0.0224, -0.0342], "angle_as_laid_between_film_shortest_in_plane_bond_and_face_shortest_repeat_degrees": 7.7, "k_mesh": [5, 2, 1], "crystals": ["TaB is indexed in Cmcm, with a = 3.272 Å, b = 8.666 Å, c = 3.150 Å, as DFT relaxed it. It started from the Crystallography Open Database's entry 2310099, which PET-MAD relaxed first."], "structure_relaxed_by_PET_MAD": {"cell_angstrom": [[-3.476, 4.393, 0.0], [-11.575, -8.785, 0.0], [0.0, 0.0, 25.699]], "elements": ["B", "B", "B", "B", "Ta", "Ta", "Ta", "Ta", "Ta", "Ta", "Ta", "Ta", "B", "B", "B", "B", "B", "B", "B", "B", "Ta", "Ta", "Ta", "Ta", "Ta", "Ta", "Ta", "Ta", "B", "B", "B", "B", "B", "B", "B", "B", "Ta", "Ta", "Ta", "Ta", "Ta", "Ta", "Ta", "Ta", "B", "B", "B", "B", "B", "B", "B", "B", "Ta", "Ta", "Ta", "Ta", "Ta", "Ta", "Ta", "Ta", "B", "B", "B", "B", "Cu", "Cu", "Cu", "Cu", "Cu", "Cu", "Cu", "Cu", "Cu", "Cu", "Cu", "Cu", "Cu", "Cu", "Cu", "Cu", "Cu", "Cu", "Cu", "Cu", "Cu", "Cu", "Cu", "Cu", "Cu", "Cu", "Cu", "Cu", "Cu", "Cu", "Cu", "Cu", "Cu", "Cu", "Cu", "Cu", "Cu", "Cu", "Cu", "Cu", "Cu", "Cu", "Cu", "Cu", "Cu", "Cu", "Cu", "Cu", "Cu", "Cu", "Cu", "Cu"], "positions_angstrom": [[-9.2, -0.462, 5.5], [-10.356, -4.854, 5.5], [-3.413, 3.931, 5.5], [-4.569, -0.462, 5.5], [-5.772, -2.515, 5.654], [-10.404, -2.515, 5.654], [-11.56, -6.908, 5.654], [-4.616, 1.878, 5.654], [-8.069, -4.24, 6.122], [-12.701, -4.24, 6.122], [-2.282, 0.153, 6.122], [-6.914, 0.153, 6.122], [-8.163, -1.862, 6.036], [-9.319, -6.254, 6.036], [-2.376, 2.531, 6.036], [-3.531, -1.862, 6.036], [-9.178, -2.756, 7.627], [-10.334, -7.149, 7.627], [-3.39, 1.636, 7.627], [-4.546, -2.756, 7.627], [-9.282, -0.377, 7.821], [-10.438, -4.769, 7.821], [-3.495, 4.016, 7.821], [-4.65, -0.377, 7.821], [-6.927, -2.131, 8.265], [-11.559, -2.131, 8.265], [-12.715, -6.524, 8.265], [-5.771, 2.262, 8.265], [-8.198, -4.145, 8.452], [-12.829, -4.145, 8.452], [-2.41, 0.248, 8.452], [-7.042, 0.248, 8.452], [-8.016, -0.635, 9.849], [-9.173, -5.026, 9.838], [-13.802, -5.034, 9.862], [-3.381, -0.638, 9.856], [-9.285, -2.648, 10.018], [-10.437, -7.052, 10.02], [-3.486, 1.733, 10.028], [-4.651, -2.653, 10.028], [-6.928, -4.395, 10.45], [-11.558, -4.404, 10.44], [-1.133, -0.016, 10.478], [-5.77, -0.014, 10.473], [-7.038, -2.017, 10.66], [-11.676, -2.017, 10.638], [-12.811, -6.429, 10.656], [-5.872, 2.362, 10.66], [-8.029, -2.904, 12.073], [-12.632, -2.897, 12.086], [-2.192, 1.483, 12.1], [-6.859, 1.475, 12.051], [-8.143, -0.542, 12.226], [-9.306, -4.911, 12.19], [-13.888, -4.96, 12.253], [-3.487, -0.566, 12.237], [-5.793, -2.308, 12.671], [-10.425, -2.262, 12.635], [-11.507, -6.679, 12.625], [-4.614, 2.087, 12.628], [-7.036, -4.297, 12.744], [-11.624, -4.283, 12.712], [-1.187, 0.102, 12.835], [-5.827, 0.067, 12.827], [-13.96, -3.836, 14.785], [-11.677, -4.873, 14.681], [-12.841, -1.566, 14.698], [-17.162, -5.115, 14.673], [-14.888, -6.161, 14.826], [-16.223, -2.844, 14.816], [-18.343, -7.293, 14.225], [-19.609, -4.236, 14.645], [-21.222, -8.99, 14.629], [-18.847, -9.694, 14.748], [-20.382, -6.592, 15.136], [-22.21, -11.41, 15.067], [-23.325, -7.527, 14.269], [-14.542, -2.16, 16.556], [-12.34, -3.221, 16.634], [-10.033, -4.284, 16.614], [-17.815, -3.521, 16.577], [-15.562, -4.529, 16.61], [-13.286, -5.537, 16.601], [-18.67, -5.835, 16.58], [-16.55, -6.909, 16.49], [-22.004, -7.322, 16.611], [-19.664, -8.272, 16.622], [-17.456, -9.224, 16.697], [-22.88, -9.606, 16.56], [-20.596, -10.568, 16.565], [-13.914, -3.864, 18.419], [-11.686, -4.878, 18.419], [-12.935, -1.499, 18.419], [-17.12, -5.215, 18.419], [-14.892, -6.229, 18.419], [-16.141, -2.85, 18.419], [-18.098, -7.581, 18.419], [-19.347, -4.202, 18.419], [-21.304, -8.932, 18.419], [-19.077, -9.946, 18.419], [-20.325, -6.567, 18.419], [-22.283, -11.298, 18.419], [-23.531, -7.918, 18.419], [-14.538, -2.174, 20.199], [-12.311, -3.188, 20.199], [-10.083, -4.202, 20.199], [-17.744, -3.526, 20.199], [-15.516, -4.54, 20.199], [-13.289, -5.553, 20.199], [-18.722, -5.891, 20.199], [-16.495, -6.905, 20.199], [-21.928, -7.243, 20.199], [-19.701, -8.256, 20.199], [-17.474, -9.27, 20.199], [-22.907, -9.608, 20.199], [-20.68, -10.622, 20.199]]}, "structure_relaxed_by_DFT": {"cell_angstrom": [[-3.476, 4.393, 0.0], [-11.575, -8.785, 0.0], [0.0, 0.0, 25.699]], "elements": ["B", "B", "B", "B", "Ta", "Ta", "Ta", "Ta", "Ta", "Ta", "Ta", "Ta", "B", "B", "B", "B", "B", "B", "B", "B", "Ta", "Ta", "Ta", "Ta", "Ta", "Ta", "Ta", "Ta", "B", "B", "B", "B", "B", "B", "B", "B", "Ta", "Ta", "Ta", "Ta", "Ta", "Ta", "Ta", "Ta", "B", "B", "B", "B", "B", "B", "B", "B", "Ta", "Ta", "Ta", "Ta", "Ta", "Ta", "Ta", "Ta", "B", "B", "B", "B", "Cu", "Cu", "Cu", "Cu", "Cu", "Cu", "Cu", "Cu", "Cu", "Cu", "Cu", "Cu", "Cu", "Cu", "Cu", "Cu", "Cu", "Cu", "Cu", "Cu", "Cu", "Cu", "Cu", "Cu", "Cu", "Cu", "Cu", "Cu", "Cu", "Cu", "Cu", "Cu", "Cu", "Cu", "Cu", "Cu", "Cu", "Cu", "Cu", "Cu", "Cu", "Cu", "Cu", "Cu", "Cu", "Cu", "Cu", "Cu", "Cu", "Cu", "Cu", "Cu"], "positions_angstrom": [[-9.2, -0.462, 5.5], [-10.356, -4.854, 5.5], [-3.413, 3.931, 5.5], [-4.569, -0.462, 5.5], [-5.772, -2.515, 5.654], [-10.404, -2.515, 5.654], [-11.56, -6.908, 5.654], [-4.616, 1.878, 5.654], [-8.069, -4.24, 6.122], [-12.701, -4.24, 6.122], [-2.282, 0.153, 6.122], [-6.914, 0.153, 6.122], [-8.163, -1.862, 6.036], [-9.319, -6.254, 6.036], [-2.376, 2.531, 6.036], [-3.531, -1.862, 6.036], [-9.178, -2.756, 7.627], [-10.334, -7.149, 7.627], [-3.39, 1.636, 7.627], [-4.546, -2.756, 7.627], [-9.282, -0.377, 7.821], [-10.438, -4.769, 7.821], [-3.495, 4.016, 7.821], [-4.65, -0.377, 7.821], [-6.927, -2.131, 8.265], [-11.559, -2.131, 8.265], [-12.715, -6.524, 8.265], [-5.771, 2.262, 8.265], [-8.198, -4.145, 8.452], [-12.829, -4.145, 8.452], [-2.41, 0.248, 8.452], [-7.042, 0.248, 8.452], [-8.027, -0.627, 9.837], [-9.185, -5.021, 9.821], [-13.807, -5.032, 9.85], [-3.385, -0.633, 9.85], [-9.309, -2.632, 10.012], [-10.453, -7.041, 10.017], [-3.5, 1.741, 10.029], [-4.667, -2.642, 10.025], [-6.947, -4.374, 10.447], [-11.569, -4.38, 10.44], [-1.14, -0.0, 10.488], [-5.781, -0.002, 10.475], [-7.06, -1.998, 10.651], [-11.7, -1.994, 10.633], [-12.824, -6.412, 10.65], [-5.884, 2.374, 10.653], [-8.046, -2.872, 12.037], [-12.661, -2.864, 12.087], [-2.207, 1.489, 12.114], [-6.863, 1.481, 12.036], [-8.167, -0.522, 12.2], [-9.328, -4.874, 12.161], [-13.893, -4.942, 12.217], [-3.485, -0.555, 12.227], [-5.812, -2.287, 12.651], [-10.459, -2.217, 12.63], [-11.514, -6.639, 12.62], [-4.614, 2.095, 12.612], [-7.076, -4.26, 12.75], [-11.652, -4.238, 12.735], [-1.181, 0.129, 12.864], [-5.847, 0.089, 12.829], [-13.982, -3.867, 14.717], [-11.693, -4.914, 14.67], [-12.84, -1.614, 14.61], [-17.167, -5.132, 14.633], [-14.878, -6.192, 14.768], [-16.238, -2.889, 14.749], [-18.366, -7.248, 14.164], [-19.642, -4.265, 14.602], [-21.228, -8.999, 14.587], [-18.805, -9.617, 14.66], [-20.409, -6.623, 15.095], [-22.182, -11.471, 15.023], [-23.278, -7.429, 14.189], [-14.544, -2.193, 16.478], [-12.341, -3.24, 16.555], [-10.028, -4.32, 16.556], [-17.818, -3.537, 16.511], [-15.561, -4.554, 16.554], [-13.288, -5.556, 16.525], [-18.68, -5.855, 16.501], [-16.554, -6.926, 16.413], [-22.022, -7.358, 16.531], [-19.668, -8.286, 16.557], [-17.465, -9.247, 16.642], [-22.882, -9.651, 16.48], [-20.585, -10.584, 16.479], [-13.916, -3.883, 18.327], [-11.689, -4.897, 18.327], [-12.938, -1.518, 18.327], [-17.122, -5.235, 18.327], [-14.895, -6.249, 18.327], [-16.144, -2.87, 18.327], [-18.101, -7.6, 18.327], [-19.35, -4.221, 18.327], [-21.307, -8.952, 18.327], [-19.08, -9.966, 18.327], [-20.328, -6.587, 18.327], [-22.286, -11.317, 18.327], [-23.534, -7.938, 18.327], [-14.541, -2.194, 20.108], [-12.314, -3.208, 20.108], [-10.086, -4.221, 20.108], [-17.747, -3.546, 20.108], [-15.519, -4.559, 20.108], [-13.292, -5.573, 20.108], [-18.725, -5.911, 20.108], [-16.498, -6.924, 20.108], [-21.931, -7.262, 20.108], [-19.704, -8.276, 20.108], [-17.477, -9.29, 20.108], [-22.91, -9.628, 20.108], [-20.683, -10.641, 20.108]]}, "run_times": ["search of a film's placings with PET-MAD (116 atoms): 81 s on 16 vCPUs (AMD EPYC).", "r²SCAN+rVV10 relaxation of a slab, 5 runs (52 to 116 atoms): 41 to 503 s each on 16 vCPUs (AMD EPYC)."]}